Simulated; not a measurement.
{"formula": "PdPt9Sb2", "space_group": "P4/mmm", "property": "electric field gradients and quadrupole couplings", "method": {"name": "r²SCAN", "program": "our DFT code", "known_error": "These runs use's own PAW data, which differ from the ground state's."}, "notes": ["The gradients are for atoms at rest. Vzz is the tensor's principal value of largest size. A coupling is the size of eQVzz/h, for the isotope's tabulated quadrupole moment Q (Stone, IAEA, INDC(NDS)-0833, 2021). A site's number counts its element's sites in the structure's order.", "Spin–orbit coupling is left out, which can move the gradients at and beside Pt and Sb. In our tests it moved some heavy elements' by next to nothing, and Bi's in Bi₂Se₃ by over half."], "caution": "Some of these results are doubtful; see the notes after them.", "structure": {"cell": {"a": 3.981, "c": 12.223}, "sites": [["Pd", "1a", 0, 0, 0], ["Pt", "1c", 0.5, 0.5, 0], ["Pt", "2e", 0, 0.5, 0.5], ["Pt", "2h", 0.5, 0.5, 0.3384], ["Pt", "4i", 0, 0.5, 0.1621], ["Sb", "2g", 0, 0, 0.3166]], "relaxed_in": "r²SCAN", "starting_structure": "a calculated one from the Alexandria database"}, "values": {"sites": {"Pd": {"Vzz_1e21_V_per_m2": -4.78, "asymmetry": 0.0, "isotope": "105Pd", "quadrupole_coupling_size_MHz": 76.3, "highest_NQR_line_MHz": 22.9}, "Pt1": {"Vzz_1e21_V_per_m2": 2.43, "asymmetry": 0.0, "Vzz_axis": "along c"}, "Pt2": {"Vzz_1e21_V_per_m2": -16.5, "asymmetry": 0.08, "Vzz_axis": "at right angles to c"}, "Pt3": {"Vzz_1e21_V_per_m2": -19.2, "asymmetry": 0.0, "Vzz_axis": "along c"}, "Pt4": {"Vzz_1e21_V_per_m2": -5.58, "asymmetry": 0.32, "Vzz_axis": "at right angles to c"}, "Sb": {"Vzz_1e21_V_per_m2": -1.49, "asymmetry": 0.0, "isotope": "121Sb", "quadrupole_coupling_size_MHz": 19.5, "highest_NQR_line_MHz": 5.86}}}, "ground_state": {"method": "r²SCAN", "program": "our DFT code", "energy_above_hull_meV_per_atom": 59, "magnetic_order": "none"}, "notes_on_the_results": {"notes": ["By Löwdin's projections in our DFT code, Pt2's d orbitals hold 9.07 electrons, and dxy + dx²−y² − (dxz + dyz)/2 − dz² is +0.07, with z along the axis of Vzz; Pt3's d orbitals hold 9.10 electrons, and dxy + dx²−y² − (dxz + dyz)/2 − dz² is −0.02, with z along the axis of Vzz; Pt4's d orbitals hold 9.03 electrons, and dxy + dx²−y² − (dxz + dyz)/2 − dz² is +0.02, with z along the axis of Vzz. These counts move charge from anions to cations, so they compare only between sites with like neighbours, and to about 0.03 electron. A positive imbalance makes Vzz more positive, but uneven p orbitals, which aren't counted, often outweigh it.", "The gradient at Pd, Pt1, Pt2, Pt3 and Pt4 is what is left of large parts that cancel. In our repeats of gradients over 0.3 × 10²¹ V/m² that passed our other checks, our DFT code's and VASP's sizes differed by over a quarter at 3 of 36 sites of Pd.", "At Pd and Sb, a coarser mesh of k-points may change the gradient by up to a quarter, or by 0.04 × 10²¹ V/m² where it is small.", "We haven't compared a gradient at Pt1, Pt2, Pt3 and Pt4 with measurement, so the known error doesn't cover it."]}, "run_times": {"this_property": ["Our DFT code, r²SCAN single point with electric field gradients (12 atoms, 972 k-points): 61 s on 4 vCPUs (Intel Xeon).", "Our DFT code, r²SCAN single point with electric field gradients on a coarser k-mesh as a check (12 atoms, 486 k-points): 62 s on 4 vCPUs (Intel Xeon).", "Our DFT code, r²SCAN single point (12 atoms, 486 k-points): 90 s on 4 vCPUs (Intel Xeon).", "Together these used 14 vCPU-minutes."]}}